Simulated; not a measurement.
{"formula": "Y2O3", "space_group": "Ia-3", "property": "the elastic constants, and the bulk, shear and Young's moduli, in a hybrid", "method": {"name": "small strains in a hybrid, starting from the crystal as relaxed in r²SCANh", "program": "dft", "run_in": "r²SCANh", "as_run": ["The DFT code strained the relaxed crystal in r²SCANh. Its stresses are corrected for a coarse k-mesh by runs of r²SCAN."], "in_general": "The crystal is strained slightly along each independent direction, in the hybrid that relaxed it and its own magnetic order. Each cell's atoms are relaxed on a coarse k-mesh, and r²SCAN's change of stress on a fine one corrects for that, except in a magnetic or correlated insulator, or where a strain nearly closes r²SCAN's gap. The moduli are Hill's means at 0 K. The DFT code relaxes the crystal and each strained cell's atoms, and gives the stresses. Our own scripts combine them and fit the constants."}, "notes": ["The DFT code strained the relaxed crystal in r²SCANh. Its stresses are corrected for a coarse k-mesh by runs of r²SCAN."], "structure": {"cell": {"a": 10.594}, "sites": [["Y", "8a", 0, 0, 0], ["Y", "24d", 0.2825, 0, 0.25], ["O", "48e", 0.0984, 0.1407, 0.6299]], "relaxed_in": "r²SCANh", "starting_structure": "a measured one from the Crystallography Open Database"}, "values": {"bulk_modulus_in_GPa": 152, "shear_modulus_in_GPa": 68, "Young's_modulus_in_GPa": 177}, "notes_on_the_results": {"notes": ["Elastic constants in GPa (atoms relaxed under strains of about 1%): C₁₁ = 227, C₁₂ = 114, C₄₄ = 76.4.", "A polycrystal, by Hill's mean: bulk modulus 152 GPa, shear modulus 67.7 GPa, Young's modulus 177 GPa, Poisson's ratio 0.31.", "Held at the hybrid's lattice and not its own, and with its atoms relaxed, r²SCAN gives a bulk modulus of 152 GPa and a shear modulus of 66.2 GPa."]}, "run_times": {"this_calculation": ["r²SCAN relaxation in a fixed cell for the elastic constants, 3 runs (40 atoms, 32 k-points): from 41 s (4 steps) to 63 s (5 steps) on 16 vCPUs, summing to 2.5 min.", "r²SCANh relaxation in a fixed cell for the elastic constants, 2 runs (40 atoms, 2×2×2 k-mesh, 3 steps): 5.0 to 6.2 min each on 16 vCPUs (AMD EPYC).", "r²SCAN single point for the elastic constants, 2 runs (40 atoms, 2×2×2 k-mesh): 13 to 14 s each on 4 vCPUs (AMD EPYC).", "r²SCAN single point for the elastic constants, 2 runs (40 atoms, 32 k-points): 18 s each on 16 vCPUs (Intel Xeon).", "Together these used 3.9 vCPU-hours."]}}